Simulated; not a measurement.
{"formula": "BaYCuFeO5", "space_group": "P4mm", "property": "surface energy and band edges", "of": {"face": "(1 0 3)", "terminations": ["O, with Ba at 0.34 Å beneath it as cut", "O, with Fe at 0.64 Å beneath it as cut"]}, "method": {"name": "r²SCAN+U (U = 2.5 eV on Fe) on a slab", "program": "dft"}, "notes": ["Those differ slightly, which adds to the error of any difference between the runs, and can by itself fail a check.", "The cut isn't flat, but goes round some atoms.", "The slab's two sides differ, so its energy and stress are their means, and any pair of numbers is in the order of the terminations.", "With a U, the d or f electrons at a face may have several states, and no other was sought.", "The slab is bare and stoichiometric. A learned potential (PET-OMat) chose its cut.", "The remaining notes are on the crystal's structure and ground state.", "r²SCAN+U can choose the wrong magnetic order, or give one to a crystal that really has none."], "caution": "Some of these results are doubtful; see the notes after them.", "structure": {"cell": {"a": 3.859, "c": 7.779}, "sites": [["Ba", "1a", 0, 0, 0], ["Y", "1a", 0, 0, 0.4674], ["Cu", "1b", 0.5, 0.5, 0.2576], ["Fe", "1b", 0.5, 0.5, 0.7111], ["O", "1b", 0.5, 0.5, 0.949], ["O", "2c", 0.5, 0, 0.2803], ["O", "2c", 0.5, 0, 0.644]], "relaxed_in": "r²SCAN+U (U = 2.5 eV on Fe)", "starting_structure": "a calculated one from the Materials Project", "slab": {"atoms": 144, "thickness_A": 17.2, "surface_cell": {"a": 7.72, "b": 13.95, "gamma": 90.0}}}, "values": {"mean_surface_energy_J_per_m2": null, "ionisation_energy_eV": null, "electron_affinity_eV": null}, "ground_state": {"method": "r²SCAN+U", "program": "dft", "energy_above_hull_meV_per_atom": 0, "magnetic_order": "antiferromagnetic"}, "notes_on_the_results": {"notes": ["As cut, the slab seems to have an electric field inside, from a polar cut or from charge that passes between its sides, and it wasn't relaxed. Another termination of this face needn't have one. Such a field tilts a slab's levels, and makes its energy depend on its thickness. So its figures are unreliable, and none is given as a value.", "The cut breaks 9.3 Ba–O (2.76 to 2.91 Å), 3.7 Cu–O (1.94 to 2.40 Å), 3.7 Fe–O (1.85 to 2.00 Å) and 3.7 Y–O (2.37 to 2.42 Å) bonds per nm², besides 13.0 Ba–O (3.38 Å) contacts, for the two new faces together.", "The remaining notes are on the crystal's structure and ground state.", "The crystal has moments on Cu, which has no U, and in our tests on such compounds the gap in r²SCAN+U was typically a third of HSE06's."], "on_the_method": {"known_error": "None applies, since it gives no value."}}, "run_times": {"this_property": ["The learned potential PET-OMat, first guess at the structure, which DFT may not use (18 atoms): 12 s on 4 vCPUs (AMD EPYC).", "The learned potential PET-OMat, screening and relaxations of candidate slabs, 6 runs: from 53 s (at most 96 atoms, 1 face) to 3.3 min (at most 200 atoms, 4 faces) on 16 vCPUs, summing to 11 min.", "r²SCAN+U single point, 14 runs (spin-polarised): from 72 s (18 atoms, 208 k-points) to 24 min (144 atoms, 12 k-points, cell with vacuum) on 16 vCPUs, summing to 1.7 h.", "r²SCAN+U single point, 4 runs (spin-polarised, cell with vacuum): from 10 min (108 atoms, 49 k-points) to 41 min (144 atoms, 28 k-points) on 32 vCPUs (AMD EPYC), summing to 91 min.", "r²SCAN+U single point, 3 runs (18 atoms, spin-polarised): from 1.7 min (144 k-points) to 3.0 min (160 k-points) on 4 vCPUs (AMD EPYC), summing to 7.3 min.", "r²SCAN+U relaxation in a fixed cell, 3 runs (spin-polarised, cell with vacuum): from 5.7 min (90 atoms, 6 k-points, 7 steps) to 21 min (144 atoms, 15 k-points, 7 steps) on 16 vCPUs (AMD EPYC), summing to 35 min.", "HSE06 single point with band energies (18 atoms, 32 k-points, bands at 2 k-points, spin-polarised): 81 s on 16 vCPUs (AMD EPYC).", "r²SCAN+U single point with band energies, 2 runs (18 atoms, bands at 1 k-point, spin-polarised): 30 s (32 k-points) and 67 s (147 k-points) on 4 vCPUs (AMD EPYC).", "HSE06 single point, with its SCF unconverged (90 atoms, 6 k-points, spin-polarised, cell with vacuum): 54 min on 32 vCPUs (Intel Xeon).", "HSE06 single point (90 atoms, 6 k-points, spin-polarised, cell with vacuum): 6.3 h on 32 vCPUs (Intel Xeon).", "r²SCAN+U single point, 2 runs (spin-polarised, cell with vacuum): 59 min (90 atoms, 49 k-points) and 61 min (144 atoms, 12 k-points) on 32 vCPUs.", "r²SCAN+U single point, 2 runs (spin-polarised, cell with vacuum): 19 min (90 atoms, 16 k-points) and 37 min (54 atoms, 100 k-points) on 16 vCPUs (AMD EPYC).", "Together these used 399 vCPU-hours.", "These runs were for 6 cuts of its faces together."]}}